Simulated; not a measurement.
{"formula": "Ni2FeV3(PO4)6", "space_group": "P1", "property": "orbital make-up of the electronic states", "method": {"name": "r²SCAN+U (U = 2.4 eV on Ni, 2.5 eV on Fe and 1 eV on V), with Löwdin's projections of the states", "program": "our DFT code", "known_error": "In our tests on eleven compounds of Cr to Ni, VASP's U, which acts on other orbitals than our DFT code's, gave the d states 1 to 9 points more of the valence edge, in one made the lowest empty state another band's, and moved the d states' centre up by up to 0.4 eV and the anion's p down by up to 0.6 in the five where those were compared, while another choice of orbitals often changes a share by 10 to 60% of itself."}, "notes": ["Our DFT code projects the states on free atoms' orbitals, made orthogonal by Löwdin's method, and our own script averages over energy, so counts and shares are approximate.", "A shell's centre is the mean energy of the middle 80% of its filled states, over all its element's atoms, and its marks are the means around their 10% and 90% points. Its count includes its share of the bonds, so a formally empty shell has one too.", "What a shell has below the lowest energy that is counted, as in the 2s bands of N, O and F, is left out, so its count can be short.", "Energies are from the valence-band top, and states are counted down to −12 eV. A shell may have gaps between its marks, so its centre is a mean and needn't be a level. Weight in a distant band can pull a mark far out, and the centre too.", "The U lowers the filled states of the shell that it acts on and raises the empty ones, so these figures depend on its size.", "The shares of the highest filled and the lowest empty state are means over any states that are degenerate with them. Those within 0.3 eV can differ, since a flatter band nearby can outweigh that state.", "The rest of the states lies in shells that aren't named, such as most elements' outer s, or in no orbital, as between the atoms. Most metals' empty p shells aren't projected on, so their neighbours' counts and shares take in part of that weight.", "The remaining notes are on the crystal's structure and ground state.", "In our tests on oxides, the gap in r²SCAN with a U missed measured ones by 0.5 eV on average, and was about as often too wide as too narrow.", "r²SCAN+U can choose the wrong magnetic order, or give one to a crystal that really has none.", "With a U, an order of the d orbitals can distort a crystal far more than it really does."], "caution": "The crystal's structure or ground state is in some doubt; see the notes after the results.", "structure": {"cell": {"a": 8.345, "b": 8.359, "c": 8.379, "alpha": 61.15, "beta": 61.3, "gamma": 61.3}, "sites": [["Ni", "1a", 0, 0, 0], ["Ni", "1a", 0.4999, 0.4993, 0.4985], ["Fe", "1a", 0.1422, 0.1422, 0.1419], ["V", "1a", 0.3568, 0.3562, 0.355], ["V", "1a", 0.644, 0.6434, 0.6413], ["V", "1a", 0.8574, 0.8605, 0.8593], ["P", "1a", 0.0438, 0.7489, 0.4542], ["P", "1a", 0.2503, 0.5436, 0.9539], ["P", "1a", 0.4552, 0.0433, 0.7488], ["P", "1a", 0.544, 0.9555, 0.2502], ["P", "1a", 0.7496, 0.4559, 0.0422], ["P", "1a", 0.9549, 0.2499, 0.5424], ["O", "1a", 0.0076, 0.8101, 0.6126], ["O", "1a", 0.0518, 0.9068, 0.2567], ["O", "1a", 0.0924, 0.7417, 0.9451], ["O", "1a", 0.1159, 0.3222, 0.4947], ["O", "1a", 0.1848, 0.387, 0.9891], ["O", "1a", 0.2438, 0.5857, 0.4344], ["O", "1a", 0.2579, 0.0513, 0.9062], ["O", "1a", 0.3225, 0.4947, 0.115], ["O", "1a", 0.3872, 0.9917, 0.1842], ["O", "1a", 0.4136, 0.5616, 0.7553], ["O", "1a", 0.4384, 0.2426, 0.5853], ["O", "1a", 0.4949, 0.1164, 0.3231], ["O", "1a", 0.5043, 0.8832, 0.6751], ["O", "1a", 0.5604, 0.7563, 0.4135], ["O", "1a", 0.5864, 0.4371, 0.2416], ["O", "1a", 0.6123, 0.0076, 0.8146], ["O", "1a", 0.6759, 0.5046, 0.8821], ["O", "1a", 0.7422, 0.9467, 0.0942], ["O", "1a", 0.7556, 0.4124, 0.5606], ["O", "1a", 0.8124, 0.6141, 0.0084], ["O", "1a", 0.8829, 0.675, 0.5013], ["O", "1a", 0.9071, 0.2582, 0.0509], ["O", "1a", 0.9458, 0.0917, 0.7408], ["O", "1a", 0.9906, 0.1843, 0.3863]], "relaxed_in": "r²SCAN+U (U = 2.4 eV on Ni, 2.5 eV on Fe and 1 eV on V)", "starting_structure": "a calculated one from the Materials Project"}, "values": {"filled_shells": {"Ni 3d": {"electrons_per_atom": 8.2, "centre_eV": -4.52, "lower_mark_eV": -7.1, "upper_mark_eV": -3.0}, "Fe 3d": {"electrons_per_atom": 5.6, "centre_eV": -7.21, "lower_mark_eV": -9.3, "upper_mark_eV": -3.3}, "V 3d": {"electrons_per_atom": 3.0, "centre_eV": -3.85, "lower_mark_eV": -8.4, "upper_mark_eV": -0.2}, "P 3p": {"electrons_per_atom": 1.0, "centre_eV": -6.96, "lower_mark_eV": -8.5, "upper_mark_eV": -4.0}, "O 2p": {"electrons_per_atom": 5.0, "centre_eV": -4.75, "lower_mark_eV": -8.5, "upper_mark_eV": -2.3}}, "shares_within_0.3_eV_of_the_valence_band_top_percent": {"V 3d": 76, "O 2p": 19, "P 3p": 1, "the rest": 3}, "shares_within_0.3_eV_of_the_conduction_band_bottom_percent": {"V 3d": 74, "O 2p": 21, "P 3p": 1, "Fe 3d": 1, "the rest": 3}, "shares_of_the_highest_filled_state_percent": {"V 3d": 73, "O 2p": 23, "P 3p": 2, "the rest": 2}, "shares_of_the_lowest_empty_state_percent": {"V 3d": 76, "O 2p": 19, "P 3p": 1, "the rest": 3}}, "ground_state": {"method": "r²SCAN+U", "program": "our DFT code", "energy_above_hull_meV_per_atom": 17, "magnetic_order": "antiferromagnetic", "kind_of_order_is_decided_in_this_method": false}, "notes_on_the_results": {"notes": ["The remaining notes are on the crystal's structure and ground state.", "The crystal's structure is within 0.1 Å of space group R3.", "The crystal's relaxation began in space group R3 with 36 atoms in the primitive cell, and didn't keep that symmetry.", "The magnetic order is undecided, since the lowest states are too close to rank with confidence.", "The electrons with a U may settle in several states, and this is the lowest that a search found in this cell."]}, "run_times": {"this_property": ["Our DFT code, r²SCAN+U single point with density of states (72 atoms, 48 k-points, 245-point k-mesh for the density of states, spin-polarised): 49 min on 16 vCPUs (AMD EPYC)."]}}